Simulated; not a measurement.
{"formula": "Sr3Si2As4", "space_group": "C2/c", "property": "point defect", "of": {"defect": "Sn on As's site", "site": ["As", "8f", 0.2467, 0.1968, 0.2816]}, "method": {"name": "r²SCAN+rVV10 supercell at one k-point, searched from several starting structures in PBEsol, corrected for its size, and set against HSE06's band edges", "program": "VASP 6.6.1, with our DFT code for the band edges and the permittivity, and pydefect 0.10.1 for the correction", "known_error": "Twenty-four acceptors' levels were 0.26 eV from measured ones on average, and mostly too deep; formation energies were 0.5 eV off for Schottky and Frenkel pairs, nearly all in halides, and a like calculation of neutral oxygen vacancies was 0.8 eV off."}, "notes": ["Charges from +3 to −1 were calculated, in a supercell of 54 atoms whose images lie 10.5 Å apart. There, at one mean-value k-point, away from Γ, VASP relaxed 16 defect structures with PBEsol, and then, with r²SCAN+rVV10, the best at each charge that the defect held. A relaxation stops, often at its first step in the second functional, once it is predicted to gain under 4 meV more in the first or 8 meV in the second, and that gain is counted. One that runs out of steps may have up to 50 meV left. The size correction (after Kumagai and Oba) uses a static permittivity of 13.2 to 15.1 by axis. Of two sites it is on the one that is lowest at a charge of −1, by 0.42 eV in PBEsol. Its other charges were started only there, and on another site its levels may differ.", "The remaining notes are on the crystal's structure and ground state.", "The gap in r²SCAN+rVV10 is typically 20 to 30% too narrow, by our tests."], "caution": "Some of these results are doubtful; see the notes after them.", "values": {"host_band_gap_eV": 1.49, "stable_charges": [1, 0, -1], "transition_levels": [{"charges": "+1/0", "above_valence_band_eV": 0.12, "below_conduction_band_eV": 1.38}, {"charges": "0/-1", "above_valence_band_eV": 0.91, "below_conduction_band_eV": 0.59}], "formation_energy_with_fermi_level_at_valence_band_top_eV": {"+2": 1.43, "+1": 1.2, "0": 1.32, "-1": 2.22}, "formation_energy_with_fermi_level_in_mid_gap_eV": 1.32, "growth_for_these_energies": {"favours_the_defect": "most", "chemical_potentials_from_elements_at_0_K_eV": {"Sn": 0.0, "As": -0.74}, "in_equilibrium_with": ["elemental Si", "elemental Sn", "solid Sr₄SiAs₄ from the Materials Project"]}, "unpaired_electrons": {"+1": 0, "0": 1, "-1": 0}, "capture_of_a_carrier": {"charge_before": -1, "captures": "hole", "zero_phonon_line_eV": 0.91, "relaxation_energy_eV": 0.21, "mean_phonon_energy_meV": 27, "huang_rhys_factor": 7.6, "classical_barrier_to_nonradiative_capture_eV": 0.6, "emission_peak_if_radiative_eV": 0.7, "emission_width_at_300_K_eV": 0.25}}, "structure": {"cell": {"a": 9.197, "b": 16.824, "c": 7.373, "beta": 122.49}, "sites": [["Sr", "4e", 0, 0.0582, 0.25], ["Sr", "4e", 0, 0.5655, 0.25], ["Sr", "4e", 0, 0.8136, 0.25], ["Si", "8f", 0.1514, 0.3209, 0.3441], ["As", "8f", 0.245, 0.4334, 0.2523], ["As", "8f", 0.2467, 0.1968, 0.2816]], "relaxed_in": "r²SCAN+rVV10", "starting_structure": "a measured one from the Crystallography Open Database"}, "ground_state": {"method": "r²SCAN+rVV10", "program": "our DFT code", "energy_above_hull_meV_per_atom": 0, "magnetic_order": "none"}, "notes_on_the_results": {"notes": ["Aligned by the mean electrostatic potential, HSE06's valence-band top lies 0.21 eV below r²SCAN+rVV10's, and its conduction-band bottom 0.12 eV above r²SCAN+rVV10's, whose gap is 1.16 eV with the supercell's settings. Unless it is said below, a deep level stays put while those edges move, so its depth changes by that edge's shift.", "At a charge of −1, it has 2 Si at 2.59 Å, where As had 2 Si at 2.41 Å. At a charge of 0, with one unpaired electron and 62% of the atoms' spin on one Sn, it has 2 Si at 2.62 Å, where As had 2 Si at 2.41 Å. At a charge of +1, it has 2 Si at 2.60 to 2.64 Å and 1 As at 3.09 Å, where As had 2 Si at 2.41 Å, and lies 0.7 Å off the site.", "At a charge of −1 the defect can capture a hole from the valence-band top, which frees 0.91 eV. The atoms then move, by 2.3 amu^½ Å in mass-weighted distance, and give 0.21 eV to phonons, so the emission peaks at 0.70 eV. Of that relaxation, 0.08 eV is the correction for the cell's size, mostly for the ions' polarisation beyond it. The motion and its forces are only those within the cell. By the forces that set off that motion, the phonons' mean energy is 27 meV, and so the Huang–Rhys factor is 7.6. That makes the band 0.17 eV wide at half its height in the cold, and 0.25 eV at 300 K. The two states' parabolas cross 0.60 eV up, which is the classical barrier to capture without light. Any error in HSE06's gap passes into these energies. Stiff modes rule the phonons' mean energy, so the Huang–Rhys factor is a lower bound. In our tests in GaN, this method's emission peaks were 0.15 to 0.9 eV too low.", "These numbers aren't settled, and are only for information. With the Fermi level at the valence-band top, the formation energy came out at 1.46 eV at a charge of +3.", "At a charge of +2, where it isn't stable, the last carriers may be the band's own, which only so small a cell holds near the defect. The level (+1/0) lies inside r²SCAN's own valence band, and would leave the gap if it moved with that edge to HSE06's. Only the nearest neighbours are listed, so longer bonds may be left out."]}, "run_times": {"this_property": ["Our DFT code, r²SCAN single point (18 atoms, 3×3×3 k-mesh): 10 s on 4 vCPUs (AMD EPYC).", "Our DFT code, r²SCAN single point (18 atoms, 90 k-points): 10 s on 16 vCPUs (AMD EPYC).", "Our DFT code, r²SCAN single point with band energies (18 atoms, 3×3×3 k-mesh, bands at 66 k-points): 15 s on 16 vCPUs (AMD EPYC).", "Our DFT code, r²SCAN single point with band energies, 2 runs (18 atoms): 11 s (3×3×3 k-mesh, bands at 5 k-points) and 20 s (40 k-points, bands at 4 k-points) on 4 vCPUs (AMD EPYC).", "Our DFT code, HSE06 single point with band energies (18 atoms, 36 k-points, bands at 5 k-points): 3.0 min on 32 vCPUs (AMD EPYC).", "Our DFT code, r²SCAN DFPT Γ-point phonons, permittivity and Born charges with their ground state (18 atoms, 48 k-points, further k-points of its own for the field's response): 3.0 min on 16 vCPUs (AMD EPYC).", "pydefect, finite-size charge corrections, 18 runs: 2 to 5 s each on 4 vCPUs, summing to 57 s.", "Its runs, timed or not, include those on the perfect crystal, and any on an element, but not those behind its hull of competing phases."]}}